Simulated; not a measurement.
{"title": "Diffusion of Zn through Mo₂C, by Mo vacancies", "series": ["Guests in Mo₂C, on the Mo site", "Zn in conducting carbides, on a metal's site"], "method": "Plane-wave PAW DFT in our DFT code, in a neutral periodic cell of the ideal crystal, of fixed size, at 0 K, with no zero-point energy or spin–orbit coupling. The learned potential PET-OMat-S 1.0 proposed starting structures, and gives none of the values. r²SCAN relaxed them with quicker settings: a 2×2×2 k-mesh, a smearing of 0.2 eV, coarser grids, larger cores for a host's late metals, and plane waves that fade out around 390 eV. r²SCAN's energies are single points at those structures, on a 6×6×5 mesh (interpolated from a coarser one) with that cutoff at 450 eV and a search for lower electronic and magnetic states, and are extrapolated from a smearing of 0.1 eV to none. PBEsol, RPBE and optB86b-vdW gave single points on the coarse mesh, with spin only where r²SCAN has moments and with those structures stretched to each one's own lattice, and take r²SCAN's correction for the mesh.", "search": "The potential found 53 forms and tried 164 paths between them. r²SCAN then made 30 relaxations, screened the saddles that could matter by single points, and made 29 climbing-image elastic bands, from bent starts. No saddle's vibrations were calculated. The search allows one vacancy, within 5.6 Å of the guest, and at most one host atom on a wrong site, so it leaves out clusters of vacancies. This is diffusion through the perfect lattice, while in a real film grain boundaries are often much faster.", "definitions": "The migration barrier is the highest saddle of the lowest path found on which the guest can travel without end, over the defect's lowest form. The pair has to travel as a whole, so the vacancy must also get round the guest, or leave it and come back. A binding energy is positive where the two attract. The activation energies are the highest saddle over the lone guest on its site, with and without the cost of making the vacancy, and hold at low temperature while few guests are paired. But where a vacancy costs less than the binding energy, most guests on these sites are paired in equilibrium, so the one with equilibrium vacancies counts from the pair, and equals the migration barrier. Clusters aren't allowed for. A guest that prefers another sort of site has to pay that difference too. A removed host atom goes to a reservoir at either of two limits. Each is where the host meets that pure element (body-centred cubic Mo; diamond) or, if that comes first, where the other element's vacancies cost nothing. Each method has its own limits, which are named as in r²SCAN. These are outer bounds, which ignore antisites, the host's other compounds and any that the guest would form. A relaxation volume is by how much the defect would swell the crystal at a fixed shape (which the bulk modulus also assumes), and directions are on the conventional cell's three axes.", "known_errors": "Against measurements, the main method's activation energies with equilibrium vacancies, taken at a pure element's chemical potential or midway between the two and not at these records' narrower limits, were 51% off on average (2.25 eV, and at worst 101% too high, for Mo in MoSi₂) for 10 cases in TiC, ZrC, NbC, NiAl, MoSi₂, TiSi₂, CoSi₂ and TiN, and 9 were too high. That misses our mark for the values. The other functionals erred alike. The cell's size and the search's limits explain a part. The rest, which wasn't tested, is probably that real samples are off stoichiometry, and diffuse by clusters of defects or along boundaries. So diffusion in a real film may be many decades faster. The barrier wasn't checked apart from the other terms. In tests, a final mesh 1.6 times as dense moved 9 barriers by 0.01 eV on average (0.4% of their size, and 0.03 eV at most), and 21 vacancies' formation energies by 0.03 eV on average (1.4% of their size, and 0.13 eV at most). Cells of twice the size moved 14 barriers by 0.09 eV on average (3.0% of their size, and 0.39 eV at most), and 12 vacancies' formation energies by 0.07 eV on average (2.3% of their size, and 0.29 eV at most). VASP in our DFT code's place moved 7 barriers by 0.01 eV on average (0.3% of their size, and 0.02 eV at most), and 4 vacancies' formation energies by 0.01 eV on average (0.3% of their size, and 0.02 eV at most). The search can miss a lower path or form. Of 53 routes that a test searched again, twice as hard and with other potentials, 4 ended with a saddle or a resting form over 0.1 eV lower, and 2 with one that much higher, by up to 23% of the barrier. Binding energies are less sure in proportion. The denser mesh moved 7 of them by 0.03 eV on average (9% of their size, and 0.06 eV at most), and the larger cells moved 10 by 0.04 eV (10%, and 0.14 eV at most).", "host": {"name": "Mo₂C", "structure": "anti-α-PbO₂ type", "space_group": "Pbcn (60)", "r²SCAN lattice constants, Å": [4.725, 6.052, 5.209], "r²SCAN bulk modulus, GPa": 308, "supercell": "144 sites, at least 12.05 Å from their images", "formation energy, eV per atom": {"r²SCAN": -0.17, "PBEsol": -0.2, "RPBE": -0.18, "optB86b-vdW": -0.19}, "r²SCAN mean Bader charges, e": {"Mo": 0.8, "C": -1.61}, "r²SCAN chemical potentials, in eV from the pure elements'": {"Mo-rich": {"Mo": 0.0, "C": -0.51}, "C-rich": {"Mo": -0.25, "C": 0.0}}}, "values": {"migration barrier, eV": {"r²SCAN": 2.7, "PBEsol": 2.87, "RPBE": 2.74, "optB86b-vdW": 2.74}, "vacancy's formation energy, eV": {"against pure Mo": {"r²SCAN": 2.52, "PBEsol": 2.93, "RPBE": 2.46, "optB86b-vdW": 2.77}, "Mo-rich": {"r²SCAN": 2.52, "PBEsol": 2.93, "RPBE": 2.46, "optB86b-vdW": 2.77}, "C-rich": {"r²SCAN": 2.27, "PBEsol": 2.63, "RPBE": 2.19, "optB86b-vdW": 2.49}}, "activation energy with equilibrium vacancies, eV": {"Mo-rich": {"r²SCAN": 5.03, "PBEsol": 5.58, "RPBE": 4.99, "optB86b-vdW": 5.29}, "C-rich": {"r²SCAN": 4.77, "PBEsol": 5.27, "RPBE": 4.71, "optB86b-vdW": 5.01}}, "binding energy of the lowest pair, eV": {"r²SCAN": 0.2, "PBEsol": 0.22, "RPBE": 0.21, "optB86b-vdW": 0.23}, "activation energy at a fixed concentration of vacancies, eV": {"r²SCAN": 2.5, "PBEsol": 2.65, "RPBE": 2.53, "optB86b-vdW": 2.52}, "r²SCAN binding energy of a pair 5.2 Å apart, partly with the quicker settings, eV": -0.01, "the path's highest hop that moves the guest": {"in which": "an atom of Mo moves 2.88 Å and the guest moves 1.4 Å", "its top over the lowest pair, eV": {"r²SCAN": 2.63, "PBEsol": 2.76, "RPBE": 2.58, "optB86b-vdW": 2.65}}, "directions": "That barrier is for travel along [0 0 1] or any equivalent. A vacancy that goes further than 5.6 Å from the guest wasn't tried, and might open more directions at that barrier.", "migration barrier in all three dimensions (an upper bound), eV": {"r²SCAN": 2.76, "PBEsol": 2.94, "RPBE": 2.76, "optB86b-vdW": 2.83}, "agreement": "r²SCAN, PBEsol, RPBE and optB86b-vdW put the migration barrier from 2.70 to 2.87 eV, a spread of 6% of r²SCAN's value."}, "rates": {"about": "Each is log₁₀ of a rate in s⁻¹, as ν exp(−E/kT) with that functional's energy. ν is 3.6 THz, the frequency in a sine-shaped well of the limiting hop's r²SCAN height, length and mass. That leaves out the entropy and the number of equivalent hops, which can add two or more decades, and an error of 0.1 eV is 0.75 decades at 400 °C.", "one pair's passages over the highest saddle": {"100 °C": {"r²SCAN": -24.0, "PBEsol": -26.2, "RPBE": -24.4, "optB86b-vdW": -24.5}, "400 °C": {"r²SCAN": -7.7, "PBEsol": -8.9, "RPBE": -7.9, "optB86b-vdW": -8.0}, "800 °C": {"r²SCAN": -0.1, "PBEsol": -0.9, "RPBE": -0.3, "optB86b-vdW": -0.3}}}, "the lowest form, in r²SCAN": {"form": "The guest is on a site of Mo, 0.29 Å from its centre. Empty site: Mo (2.6 Å from the guest).", "guest's nearest atoms' distances, Å": {"C": [2.14, 2.16, 2.18]}, "guest's Bader charge, e": 0.62, "guest's Bader volume, Å³": 12.3, "guest's moment, μB": 0.0, "relaxation volume, Å³": -5.3, "atoms around the guest (x y z from it, Å)": "C 0.94 -1.67 -0.95; C -1.40 -0.18 1.64; C -1.44 1.33 -0.96; Mo 2.09 -0.12 -1.86; Mo -0.19 1.29 2.52; Mo 2.16 -1.71 0.74; Mo -0.28 2.87 -0.02; Mo -0.22 1.31 -2.64; Mo -2.62 1.30 0.77; Mo -0.28 -1.72 2.56; Mo -2.57 -1.70 0.78; Mo -0.24 -3.18 -0.08; Mo -0.23 -1.74 -2.67; Mo -2.67 -0.09 -1.86; C 0.98 2.79 1.62"}, "the highest saddle, in r²SCAN": {"on a hop in which": "an atom of Mo moves 3.09 Å", "that atom's nearest atoms' distances, Å": {"C": [2.3, 2.51, 2.52, 2.57, 2.72, 2.8], "Mo": [2.63, 2.65, 2.67, 2.81]}, "guest's nearest atoms' distances, Å": {"C": [2.14, 2.16, 2.21], "Mo": [2.74]}, "guest's Bader charge, e": 0.57, "guest's Bader volume, Å³": 11.4, "guest's moment, μB": 0.0, "relaxation volume, Å³": -8.4, "atoms around the guest (x y z from it, Å)": "C -1.24 -0.28 1.71; C 0.99 -1.62 -1.02; C -1.36 1.40 -1.05; Mo 2.23 1.43 0.72; Mo -0.18 1.39 2.44; Mo 2.14 -0.08 -1.92; Mo 2.26 -1.71 0.63; Mo -2.51 1.39 0.71; Mo -0.21 2.95 -0.15; Mo -2.50 -1.56 0.63; Mo -0.19 -3.07 -0.11; Mo -0.15 1.40 -2.74; Mo -0.16 -1.64 -2.76; Mo -2.59 0.00 -1.94; C 1.00 2.94 1.57"}, "path": {"about": "Energies here are r²SCAN's with the quicker settings, over form A, which is the lowest with the final ones. These hops can be repeated without end, and each round advances the guest by 7.81 Å along [0 0 1] on average.", "forms": {"A": {"energy, eV": 0.0, "form": "The guest is on a site of Mo, 0.29 Å from its centre. Empty site: Mo (2.6 Å from the guest)."}, "B": {"energy, eV": 0.25, "form": "The guest is on a site of Mo, 0.41 Å from its centre. Empty site: Mo (2.7 Å from the guest)."}, "C": {"energy, eV": 0.25, "form": "The guest is on a site of Mo, 0.27 Å from its centre. Empty site: Mo (2.8 Å from the guest)."}, "D": {"energy, eV": 0.26, "form": "The guest is on a site of Mo, 0.16 Å from its centre. Empty site: Mo (4.2 Å from the guest)."}, "E": {"energy, eV": 0.18, "form": "The guest is on a site of Mo, 0.37 Å from its centre. Empty site: Mo (2.7 Å from the guest)."}, "F": {"energy, eV": 0.19, "form": "The guest is on a site of Mo, 0.15 Å from its centre. Empty site: Mo (3.1 Å from the guest)."}, "G": {"energy, eV": 0.23, "form": "The guest is on a site of Mo, 0.2 Å from its centre. Empty site: Mo (5.2 Å from the guest)."}, "H": {"energy, eV": 0.17, "form": "The guest is on a site of Mo, 0.21 Å from its centre. Empty site: Mo (5.3 Å from the guest)."}, "I": {"energy, eV": 0.28, "form": "The guest is on a site of Mo, 0.21 Å from its centre. Empty site: Mo (5.2 Å from the guest)."}, "J": {"energy, eV": 0.16, "form": "The guest is on a site of Mo, 0.2 Å from its centre. Empty site: Mo (2.9 Å from the guest)."}, "K": {"energy, eV": 0.2, "form": "The guest is on a site of Mo, 0.15 Å from its centre. Empty site: Mo (3.1 Å from the guest)."}, "L": {"energy, eV": 0.2, "form": "The guest lies off the sites, 1.51 Å from the nearest. Empty sites: Mo (1.5 Å from the guest), Mo (1.5 Å from the guest)."}}, "hops": [{"from": "A", "to": "B", "in which": "an atom of Mo moves 2.93 Å", "top, eV": 2.59}, {"from": "B", "to": "C", "in which": "the guest moves 2.46 Å", "top, eV": 0.58}, {"from": "C", "to": "D", "in which": "an atom of Mo moves 2.89 Å", "top, eV": 2.57}, {"from": "D", "to": "E", "in which": "an atom of Mo moves 2.83 Å", "top, eV": 2.58}, {"from": "E", "to": "F", "in which": "the guest moves 2.76 Å", "top, eV": 0.64}, {"from": "F", "to": "G", "in which": "an atom of Mo moves 2.9 Å", "top, eV": 2.55}, {"from": "G", "to": "H", "in which": "an atom of Mo moves 2.82 Å", "top, eV": 2.64}, {"from": "H", "to": "I", "in which": "an atom of Mo moves 2.92 Å", "top, eV": 2.68}, {"from": "I", "to": "J", "in which": "an atom of Mo moves 3.09 Å", "top, eV": 2.67}, {"from": "J", "to": "K", "in which": "the guest moves 3.0 Å", "top, eV": 0.7}, {"from": "K", "to": "L", "in which": "an atom of Mo moves 2.88 Å and the guest moves 1.4 Å", "top, eV": 2.6}, {"from": "L", "to": "K", "in which": "an atom of Mo moves 2.88 Å and the guest moves 1.4 Å", "top, eV": 2.6}, {"from": "K", "to": "J", "in which": "the guest moves 3.0 Å", "top, eV": 0.7}, {"from": "J", "to": "I", "in which": "an atom of Mo moves 3.09 Å", "top, eV": 2.67}, {"from": "I", "to": "H", "in which": "an atom of Mo moves 2.92 Å", "top, eV": 2.68}, {"from": "H", "to": "G", "in which": "an atom of Mo moves 2.82 Å", "top, eV": 2.64}, {"from": "G", "to": "F", "in which": "an atom of Mo moves 2.9 Å", "top, eV": 2.55}, {"from": "F", "to": "E", "in which": "the guest moves 2.76 Å", "top, eV": 0.64}, {"from": "E", "to": "D", "in which": "an atom of Mo moves 2.83 Å", "top, eV": 2.58}, {"from": "D", "to": "C", "in which": "an atom of Mo moves 2.89 Å", "top, eV": 2.57}, {"from": "C", "to": "B", "in which": "the guest moves 2.46 Å", "top, eV": 0.58}, {"from": "B", "to": "A", "in which": "an atom of Mo moves 2.93 Å", "top, eV": 2.59}, {"from": "A", "to": "A", "in which": "the guest moves 2.3 Å", "top, eV": 0.26}]}, "run_times": ["r²SCAN relaxation of the perfect supercell, in our DFT code (144 atoms): 133 s on 16 vCPUs (AMD EPYC).", "r²SCAN single points at the full cutoff, on the fine mesh with a search for lower electronic states, and on the coarse mesh, in our DFT code, 2 runs (143 to 144 atoms): 696 to 727 s each on 32 vCPUs (AMD EPYC).", "single points in PBEsol, RPBE, optB86b-vdW, in our DFT code, 2 runs (143 to 144 atoms): 348 to 395 s each on 8 vCPUs (AMD EPYC).", "relaxations of a reference crystal or molecule in each functional, in our DFT code, 8 runs (1 to 12 atoms): 5 to 66 s each on 8 vCPUs (AMD EPYC, Intel Xeon).", "a search for forms and paths with the learned potential PET-OMat-S 1.0, which only proposes structures (143 atoms): 979 s on 8 vCPUs (Intel Xeon).", "a stretch of the search for the lowest path, which is many r²SCAN relaxations and elastic bands, in our DFT code (143 atoms): 767 s on one H100.", "r²SCAN single points at the full cutoff, on the fine mesh with a search for lower electronic states, and on the coarse mesh, in our DFT code, 10 runs (143 to 144 atoms): 42 to 58 s each on one H100.", "single points in PBEsol, RPBE, optB86b-vdW, in our DFT code, 2 runs (143 to 144 atoms): 12 to 56 s each on one H100.", "a search for single sites' forms with the learned potential PET-OMat-S 1.0, which only proposes structures, 2 runs (143 to 144 atoms): 72 to 343 s each on 4 vCPUs (Intel Xeon).", "r²SCAN relaxations of one site, in our DFT code, 2 runs (143 to 144 atoms): 167 to 1,645 s each on 8 vCPUs (AMD EPYC, AMD EPYC 9755)."]}